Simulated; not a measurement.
{"formula": "Sr6CaZr(BO3)6", "space_group": "R-3", "property": "phonon spectrum", "method": {"name": "harmonic phonons by finite displacements in r²SCAN", "program": "The DFT code for the forces and phonopy 4.13 for the interpolation, with our own scripts for the force constants and sums", "known_error": "In our tests of r²SCAN on insulators without moments, the highest optical frequency at Γ, without any longitudinal shift, was typically 1.3% from the measured one (91 crystals) and the entropy at 298 K 1.2% (62), with nine in ten within about 6 and 4%, but one soft polar mode was 30% too low."}, "notes": ["The force constants are from frozen waves at 4 distinct wavevectors, on a superlattice that is at least 15 Å across.", "The LO–TO splitting is from Born charges and ε∞ found by perturbation theory with r²SCAN.", "The optical frequencies at Γ are without the shift of the longitudinal modes.", "The sums over the modes are given whether or not the crystal survives to each temperature, and leave out anharmonicity and thermal expansion.", "An instability between the calculated wavevectors could be missed, as could a weak one to a uniform strain.", "The Debye temperature is that of a Debye spectrum with the same mean frequency, and can lie far from the usual one, which rests on the sound waves.", "The dispersion's lines are in the reciprocal axes of the conventional cell, and run from Γ up to the wave that doubles the primitive cell. A point with * is interpolated, which is least sure for the lowest branches, and can make a real mode imaginary. At ζ = 0 the longitudinal modes have their shift for that direction. Only the lowest and the highest modes are listed, and … stands for the rest.", "Wavevectors q are in the reciprocal axes of the conventional cell. After ≡ comes the shortest equivalent one.", "The remaining notes are on the crystal's structure and ground state.", "The gap in r²SCAN is typically 20 to 30% too narrow, by our tests."], "structure": {"cell": {"a": 12.298, "c": 9.349}, "sites": [["Sr", "18f", 0.0365, 0.4664, 0.3133], ["Ca", "3a", 0, 0, 0], ["Zr", "3b", 0, 0, 0.5], ["B", "18f", 0.0598, 0.1968, 0.2371], ["O", "18f", 0.006, 0.264, 0.1906], ["O", "18f", 0.0353, 0.8673, 0.1531], ["O", "18f", 0.0449, 0.1601, 0.3819]], "relaxed_in": "r²SCAN", "starting_structure": "a calculated one from the Materials Cloud three-dimensional crystals database, as copied in the data set Massive Atomic Diversity"}, "values": {"has_imaginary_modes": false, "highest_frequency_cm-1": 1380, "optical_frequencies_at_gamma_cm-1": [81, 81, 88, 88, 96, 96, 98, 108, 115, 115, 127, 127, 134, 144, 145, 145, 148, 155, 155, 166, 166, 171, 174, 175, 175, 186, 186, 194, 194, 198, 210, 210, 214, 232, 232, 232, 236, 236, 248, 255, 263, 266, 266, 272, 272, 292, 292, 307, 307, 327, 329, 329, 345, 355, 357, 357, 372, 573, 574, 574, 575, 575, 577, 616, 624, 624, 630, 630, 635, 736, 736, 743, 754, 754, 760, 926, 933, 933, 938, 938, 961, 1158, 1163, 1163, 1197, 1197, 1273, 1322, 1322, 1335, 1338, 1338, 1352], "highest_longitudinal_frequency_at_gamma_cm-1": 1380, "frequencies_at_zone_boundary_cm-1": {"q = (1/2, 0, 1/2)": [58, 68, 71, 75, 76, 84, 91, 96, 100, 103, 108, 113, 122, 125, 129, 132, 134, 136, 141, 142, 148, 157, 158, 170, 170, 171, 174, 178, 190, 191, 192, 196, 207, 213, 216, 219, 228, 230, 233, 237, 237, 241, 242, 260, 269, 273, 278, 291, 294, 298, 302, 311, 315, 342, 345, 352, 357, 359, 374, 397, 569, 574, 574, 576, 578, 581, 617, 621, 626, 628, 631, 642, 736, 741, 745, 755, 758, 758, 930, 934, 937, 937, 938, 961, 1168, 1172, 1187, 1190, 1206, 1279, 1318, 1334, 1341, 1344, 1349, 1366], "q = (0, 0, 3/2) ≡ (0, 1, 1/2)": [58, 58, 72, 72, 78, 80, 91, 91, 96, 101, 101, 122, 122, 125, 131, 131, 135, 139, 139, 139, 143, 157, 157, 165, 165, 165, 177, 189, 189, 192, 199, 204, 204, 212, 212, 219, 224, 224, 231, 234, 234, 245, 255, 263, 263, 268, 268, 295, 295, 312, 314, 315, 315, 331, 346, 346, 359, 359, 377, 390, 574, 574, 577, 577, 577, 587, 621, 621, 623, 623, 624, 646, 737, 737, 747, 759, 759, 759, 928, 935, 935, 938, 938, 961, 1172, 1176, 1176, 1179, 1179, 1283, 1320, 1323, 1323, 1349, 1374, 1374], "q = (0, 1/2, 1) ≡ (1/2, 1/2, 0)": [67, 71, 73, 77, 78, 82, 86, 95, 96, 102, 107, 113, 120, 121, 126, 132, 132, 138, 140, 148, 148, 152, 157, 163, 166, 170, 177, 180, 181, 189, 194, 199, 208, 210, 219, 223, 225, 230, 231, 234, 245, 251, 254, 263, 265, 271, 281, 283, 298, 299, 300, 308, 315, 336, 338, 345, 358, 360, 391, 395, 571, 572, 575, 577, 578, 584, 622, 622, 624, 625, 630, 642, 736, 739, 747, 756, 758, 762, 928, 935, 935, 938, 939, 959, 1164, 1167, 1174, 1180, 1189, 1293, 1320, 1324, 1325, 1350, 1366, 1374]}, "dispersion_cm-1": {"(ζ, 0, 0)": {"ζ = 0": [0, 0, 0, 81, 81, 88, 92, 96, 96, 98, 108, 115, 121, 127, 127, 134, 144, 145, 148, "…", 1322, 1335, 1338, 1338, 1352, 1380], "ζ = 3/4*": [63, 72, 75, 76, 82, 88, 90, 91, 97, 101, 103, 110, 117, 123, 127, "…", 1323, 1325, 1352, 1366, 1373], "ζ = 3/2": [67, 71, 73, 77, 78, 82, 85, 95, 96, 102, 107, 113, 120, 121, 126, "…", 1324, 1325, 1350, 1366, 1374]}, "(ζ, ζ, 0)": {"ζ = 0": [0, 0, 0, 81, 81, 88, 92, 96, 96, 98, 108, 115, 121, 127, 127, 134, 144, 145, 148, "…", 1322, 1335, 1338, 1338, 1352, 1380], "ζ = 1/3*": [50, 56, 73, 77, 84, 85, 90, 92, 97, 99, 106, 114, 121, 121, 126, "…", 1327, 1329, 1347, 1363, 1377], "ζ = 1/2": [67, 71, 73, 77, 78, 82, 85, 95, 96, 102, 107, 113, 120, 121, 126, "…", 1324, 1325, 1350, 1366, 1374]}, "(0, 0, ζ)": {"ζ = 0": [0, 0, 0, 81, 82, 88, 88, 96, 96, 98, 115, 115, 127, 127, 129, 134, 145, 145, 146, 148, 155, 155, 166, 166, "…", 1286, 1322, 1322, 1335, 1338, 1338, 1354], "ζ = 3/4*": [73, 73, 77, 77, 77, 83, 90, 93, 93, 101, 101, 103, 126, 126, 128, 134, 134, 135, 143, 150, 150, 155, 155, "…", 1304, 1321, 1321, 1322, 1357, 1362, 1362], "ζ = 3/2": [58, 58, 72, 72, 78, 80, 91, 91, 96, 101, 101, 122, 122, 125, 131, 131, 135, 139, 139, 139, 143, 157, 157, "…", 1283, 1320, 1323, 1323, 1349, 1374, 1374]}}, "density_of_states": {"bin_width_cm-1": 100, "percent_of_modes": [9, 23, 19, 10, 0, 6, 6, 6, 0, 6, 0, 5, 1, 6]}, "mean_frequency_cm-1": 466, "mean_frequency_by_element_cm-1": {"Sr": 130, "Ca": 224, "Zr": 239, "B": 895, "O": 460}, "debye_temperature_of_the_mean_frequency_K": 893, "widest_gap_cm-1": 196, "branch_groups": [{"branches": 60, "range_cm-1": [0, 427], "kinetic_energy_percent": {"O": 55, "Sr": 30}}, {"branches": 6, "range_cm-1": [569, 587], "kinetic_energy_percent": {"O": 91}}, {"branches": 6, "range_cm-1": [616, 646], "kinetic_energy_percent": {"O": 87, "B": 11}}, {"branches": 6, "range_cm-1": [736, 762], "kinetic_energy_percent": {"B": 77, "O": 22}}, {"branches": 5, "range_cm-1": [926, 939], "kinetic_energy_percent": {"O": 98}}, {"branches": 1, "range_cm-1": [959, 962], "kinetic_energy_percent": {"O": 100}}, {"branches": 6, "range_cm-1": [1158, 1305], "kinetic_energy_percent": {"B": 72, "O": 28}}, {"branches": 6, "range_cm-1": [1318, 1380], "kinetic_energy_percent": {"B": 73, "O": 27}}], "zero_point_energy_meV_per_atom": 86.6, "vibrational_free_energy_meV_per_atom": {"50 K": 86, "100 K": 85, "200 K": 75, "298 K": 58, "600 K": -26, "1000 K": -189}, "vibrational_entropy_J_per_K_mol_atoms": {"50 K": 1.5, "100 K": 5.5, "200 K": 13.3, "298 K": 19.5, "600 K": 33.2, "1000 K": 44.7}, "isochoric_heat_capacity_J_per_K_mol_atoms": {"50 K": 3.4, "100 K": 8.5, "200 K": 14.0, "298 K": 17.1, "600 K": 21.6, "1000 K": 23.5}, "isochoric_specific_heat_at_298_K_J_per_g_K": 0.54, "mean_on_site_force_constant_N_per_m": {"Sr": 110, "Ca": 136, "Zr": 416, "B": 616, "O": 300}, "rms_displacement_along_one_axis_at_298_K_Å": {"Sr": 0.092, "Ca": 0.083, "Zr": 0.068, "B": 0.082, "O": 0.101}, "rms_displacement_along_one_axis_at_0_K_Å": {"Sr": 0.042, "Ca": 0.047, "Zr": 0.033, "B": 0.054, "O": 0.062}, "rms_displacement_by_axis_at_298_K_Å": {"Sr": {"c": 0.09, "perpendicular to c": 0.093}, "Ca": {"c": 0.08, "perpendicular to c": 0.084}, "Zr": {"c": 0.064, "perpendicular to c": 0.071}, "B": {"c": 0.081, "perpendicular to c": 0.083}, "O": {"c": 0.095, "perpendicular to c": 0.104}}}, "ground_state": {"method": "r²SCAN", "program": "dft", "energy_above_hull_meV_per_atom": 0, "magnetic_order": "none"}, "notes_on_the_results": {"notes": ["The zone's boundary is listed only where a wave doubles the cell. The softest mode there has 65% of its kinetic energy on Sr, 19% on O and 13% on Zr. Sr moves furthest."]}, "run_times": {"this_property": ["r²SCAN single point (32 atoms, 32 k-points): 25 s on 4 vCPUs (AMD EPYC).", "r²SCAN single point, 149 runs: from 10 s (32 atoms, 32 k-points) to 39 s (64 atoms, 16 k-points) on 16 vCPUs, summing to 58 min.", "r²SCAN DFPT permittivity and Born charges with their ground state (32 atoms, 3×3×3 k-mesh, further k-points of its own for the field's response): 20 s on 16 vCPUs (AMD EPYC).", "phonopy, phonon spectrum and thermal properties from given force constants (32 atoms): 9 s on 4 vCPUs (AMD EPYC).", "phonopy, phonon density of states from given force constants (32 atoms): 4 s on 4 vCPUs (AMD EPYC).", "phonopy, phonon dispersion from given force constants (32 atoms): 3 s on 4 vCPUs (AMD EPYC).", "Together these used 16 vCPU-hours."]}}